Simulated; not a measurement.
{"formula": "La5Co2Ga", "space_group": "I4/mcm", "property": "electric field gradients and quadrupole couplings", "method": {"name": "r²SCAN", "program": "dft", "known_error": "In our tests on 74 crystals, none a known magnet or with a U, 83 quadrupole couplings lay typically 10% from the measured ones, but small ones can be far off, and in four salts with nearly degenerate d orbitals Fe's Mössbauer splittings were mostly 1.6 to 3 times too large."}, "notes": ["The gradients are for atoms at rest. Vzz is the tensor's principal value of largest size. A coupling is the size of eQVzz/h, for the isotope's tabulated quadrupole moment Q (Stone, IAEA, INDC(NDS)-0833, 2021). A site's number counts its element's sites in the structure's order.", "The gradients are those of the magnetic state, whose order, uneven filling of the orbitals or slight distortion can give a site a gradient or an asymmetry that the structure's symmetry forbids. Where it makes a site's atoms differ, the largest is given. An NQR line leaves out the hyperfine field of that order, which would split it.", "The remaining notes are on the crystal's structure and ground state.", "r²SCAN puts the magnetic metals Cr, Fe and Co too low in energy beside many of their compounds, so one that has been made can seem unstable, most of all where that element is among its competing phases.", "r²SCAN can give a metal moments that are too large, or that the real one lacks, and can choose the wrong order."], "caution": "Some of these results are doubtful; see the notes after them.", "values": {"sites": {"La1": {"Vzz_1e21_V_per_m2": -4.62, "asymmetry": 0.0, "isotope": "139La", "quadrupole_coupling_size_MHz": 23.0, "highest_NQR_line_MHz": 4.93}, "La2": {"Vzz_1e21_V_per_m2": 7.22, "asymmetry": 0.94, "isotope": "139La", "quadrupole_coupling_size_MHz": 36.0, "highest_NQR_line_MHz": 6.98}, "Co": {"Vzz_1e21_V_per_m2": 3.09, "asymmetry": 0.56, "isotope": "59Co", "quadrupole_coupling_size_MHz": 31.4, "highest_NQR_line_MHz": 6.51}, "Ga": {"Vzz_1e21_V_per_m2": -1.37, "asymmetry": 0.0, "Vzz_axis": "along c (towards a neighbouring La)", "isotope": "69Ga", "quadrupole_coupling_size_MHz": 5.68, "highest_NQR_line_MHz": 2.84}}}, "structure": {"cell": {"a": 8.005, "c": 13.36}, "sites": [["La", "4c", 0, 0, 0], ["La", "16l", 0.1604, 0.6604, 0.1389], ["Co", "8h", 0.3677, 0.8677, 0], ["Ga", "4a", 0, 0, 0.25]], "relaxed_in": "r²SCAN", "starting_structure": "a calculated one from the Alexandria database"}, "ground_state": {"method": "r²SCAN", "program": "dft", "energy_above_hull_meV_per_atom": 75, "magnetic_order": "antiferromagnetic"}, "notes_on_the_results": {"notes": ["At Ga, a coarser mesh of k-points changes the gradient by 19%.", "By Löwdin's projections, Ga's p orbital along the axis of Vzz holds 0.82 electrons, and the two across it 0.79 each on average. These counts move charge from anions to cations, so they compare only between sites with like neighbours, and to about 0.03 electron. In our tests an imbalance of under 0.2 electron followed the gradient poorly.", "At La1, La2 and Co, a coarser mesh of k-points may change the gradient by up to a quarter, or by 0.04 × 10²¹ V/m² where it is small.", "Where the asymmetry is near 1, Vzz's sign and axis say little."]}, "run_times": {"this_property": ["r²SCAN single point with electric field gradients, 2 runs (32 atoms, spin-polarised): 75 s (75 k-points) and 2.0 min (128 k-points) on 16 vCPUs (AMD EPYC).", "r²SCAN single point (32 atoms, 100 k-points, spin-polarised): 2.1 min on 16 vCPUs (AMD EPYC).", "Together these used 85 vCPU-minutes."]}}